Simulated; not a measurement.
{"formula": "Ba2AsBr", "space_group": "R-3m", "property": "Bader charges", "method": {"name": "r²SCAN+rVV10, with Bader's analysis of the density", "program": "our DFT code", "known_error": "In our tests on over 100 crystals, our DFT code's and VASP's mean charges of an element differed by 0.01 e in the median, and by about 0.3 e at most, in perchlorates, where our DFT code's match a calculation with all the electrons."}, "notes": ["A Bader charge is not an oxidation state: in a salt it's usually smaller, and in an alloy it also counts how the atoms share the space.", "Our own script averages the atoms' charges, and gives any maximum of the density on a bond between two like atoms of a non-metal or metalloid to those atoms.", "The remaining notes are on the crystal's structure and ground state.", "The gap in r²SCAN+rVV10 is typically 20 to 30% too narrow, by our tests."], "structure": {"cell": {"a": 4.759, "c": 23.277}, "sites": [["Ba", "6c", 0, 0, 0.2599], ["As", "3a", 0, 0, 0], ["Br", "3b", 0, 0, 0.5]], "relaxed_in": "r²SCAN+rVV10", "starting_structure": "a calculated one, made by putting other elements into a structure from the Materials Project or the Crystallography Open Database and relaxing it with the learned potential PET-OMat"}, "values": {"mean_charges_e": {"Ba": 1.36, "As": -1.87, "Br": -0.86}, "mean_basin_volumes_Å3": {"Ba": 30.3, "As": 47.2, "Br": 44.3}}, "ground_state": {"method": "r²SCAN+rVV10", "program": "our DFT code", "energy_above_hull_meV_per_atom": 0, "magnetic_order": "none"}, "run_times": {"this_property": ["Our DFT code, r²SCAN+rVV10 single point with Bader charges (4 atoms, 256 k-points): 17 s on 4 vCPUs (Intel Xeon)."]}}